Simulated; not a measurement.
{"formula": "Bi3Te4", "space_group": "C2/m", "property": "Bader charges", "method": {"name": "r²SCAN+rVV10, with Bader's analysis of the density", "program": "our DFT code", "known_error": "In our tests on over 100 crystals, our DFT code's and VASP's mean charges of an element differed by 0.01 e in the median, and by about 0.3 e at most, in perchlorates, where our DFT code's match a calculation with all the electrons."}, "notes": ["Sites are numbered by element in the order of the structure's list, and are given only where an element's atoms differ by 0.05 e or more.", "A Bader charge is not an oxidation state: in a salt it's usually smaller, and in an alloy it also counts how the atoms share the space.", "Our own script averages the atoms' charges, and gives any maximum of the density on a bond between two like atoms of a non-metal or metalloid to those atoms.", "Electrons between the atoms, as in an electride, count as an atom's unless the density has a maximum there.", "The values leave out spin–orbit coupling."], "values": {"mean_charges_e": {"Bi": 0.7, "Te": -0.53}, "charges_of_unlike_sites_e": {"Bi1": 0.64, "Bi2": 0.73, "Te1": -0.46, "Te2": -0.59}, "mean_basin_volumes_Å3": {"Bi": 28.3, "Te": 42.9}}, "structure": {"cell": {"a": 16.607, "b": 4.321, "c": 7.822, "beta": 113.48}, "sites": [["Bi", "2a", 0, 0, 0], ["Bi", "4i", 0.2594, 0, 0.2781], ["Te", "4i", 0.1242, 0, 0.4586], ["Te", "4i", 0.371, 0, 0.0271]], "relaxed_in": "r²SCAN+rVV10", "starting_structure": "a calculated one from the Alexandria database"}, "ground_state": {"method": "r²SCAN+rVV10", "program": "our DFT code", "energy_above_hull_meV_per_atom": 107, "magnetic_order": "none"}, "notes_on_the_results": {"notes": ["The remaining notes are on the crystal's structure and ground state.", "Another structure of this formula, one built by analogy with a form of Bi₃Se₄, in space group R-3m, lies 37 meV per atom below the crystal.", "Spin–orbit coupling takes the ground state's density of states at the Fermi level from 0.38 to 0.50 per eV per atom."]}, "run_times": {"this_property": ["Our DFT code, r²SCAN+rVV10 single point with Bader charges (7 atoms, 384 k-points): 18 s on 16 vCPUs (AMD EPYC)."]}}